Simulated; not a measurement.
{"formula": "(H3O)2SnCl6·8H2O", "space_group": "P2_1/c", "property": "electric field gradients and quadrupole couplings", "method": {"name": "r²SCAN+rVV10", "program": "dft", "known_error": "In our tests on 74 crystals, 83 quadrupole couplings of various elements lay typically 10% from the measured ones, and within 25% four times in five, though small ones can be far off."}, "notes": ["The gradients are for atoms at rest. Vzz is the tensor's principal value of largest size. A coupling is the size of eQVzz/h, for the isotope's tabulated quadrupole moment Q (Stone, IAEA, INDC(NDS)-0833, 2021). A site's number counts its element's sites in the structure's order.", "Spin–orbit coupling is left out, which can move the gradients at and beside Sn. In our tests it moved some heavy elements' by next to nothing, and Bi's in Bi₂Se₃ by over half.", "Our tests had no ²H. Where water or a CH₃, NH₃ or NH₄ group turns, a measured coupling is an average, and can be far smaller.", "The remaining notes are on the crystal's structure and ground state.", "In a crystal of molecules, the gap in r²SCAN+rVV10 was typically 35 to 45% narrower than by G₀W₀ in our tests."], "caution": "Some of these results are doubtful; see the notes after them.", "structure": {"cell": {"a": 8.912, "b": 7.047, "c": 16.001, "beta": 121.44}, "sites": [["Sn", "2a", 0, 0, 0], ["O", "4e", 0.1511, 0.0612, 0.3623], ["O", "4e", 0.1473, 0.1371, 0.7528], ["O", "4e", 0.4423, 0.5897, 0.902], ["O", "4e", 0.4408, 0.5738, 0.3432], ["O", "4e", 0.4837, 0.6445, 0.188], ["H", "4e", 0.044, 0.5147, 0.8196], ["H", "4e", 0.1406, 0.238, 0.7934], ["H", "4e", 0.1456, 0.0951, 0.4196], ["H", "4e", 0.1692, 0.2023, 0.7067], ["H", "4e", 0.324, 0.5428, 0.8892], ["H", "4e", 0.3333, 0.4946, 0.3163], ["H", "4e", 0.3705, 0.7047, 0.1466], ["H", "4e", 0.4338, 0.7257, 0.8779], ["H", "4e", 0.4836, 0.6067, 0.2471], ["H", "4e", 0.4783, 0.4996, 0.8636], ["H", "4e", 0.4643, 0.0039, 0.1022], ["Cl", "4e", 0.1535, 0.6196, 0.6668], ["Cl", "4e", 0.1644, 0.2008, 0.5593], ["Cl", "4e", 0.2314, 0.6299, 0.4761]], "relaxed_in": "r²SCAN+rVV10", "starting_structure": "a measured one from the Crystallography Open Database"}, "values": {"sites": {"Sn": {"Vzz_1e21_V_per_m2": -2.57, "asymmetry": 0.25}, "O1": {"Vzz_1e21_V_per_m2": -12.4, "asymmetry": 0.86, "isotope": "17O", "quadrupole_coupling_size_MHz": 7.65, "highest_NQR_line_MHz": 2.07}, "O2": {"Vzz_1e21_V_per_m2": -12.4, "asymmetry": 0.89, "isotope": "17O", "quadrupole_coupling_size_MHz": 7.7, "highest_NQR_line_MHz": 2.07}, "O3": {"Vzz_1e21_V_per_m2": -12.0, "asymmetry": 0.12, "isotope": "17O", "quadrupole_coupling_size_MHz": 7.42, "highest_NQR_line_MHz": 2.22}, "O4": {"Vzz_1e21_V_per_m2": -12.0, "asymmetry": 0.87, "isotope": "17O", "quadrupole_coupling_size_MHz": 7.46, "highest_NQR_line_MHz": 2.01}, "O5": {"Vzz_1e21_V_per_m2": -13.6, "asymmetry": 0.77, "isotope": "17O", "quadrupole_coupling_size_MHz": 8.42, "highest_NQR_line_MHz": 2.32}, "H1": {"Vzz_1e21_V_per_m2": 2.98, "asymmetry": 0.14, "isotope": "2H", "quadrupole_coupling_size_MHz": 0.206, "highest_NQR_line_MHz": 0.161}, "H2": {"Vzz_1e21_V_per_m2": 3.23, "asymmetry": 0.11, "isotope": "2H", "quadrupole_coupling_size_MHz": 0.223, "highest_NQR_line_MHz": 0.174}, "H3": {"Vzz_1e21_V_per_m2": 3.84, "asymmetry": 0.1, "isotope": "2H", "quadrupole_coupling_size_MHz": 0.266, "highest_NQR_line_MHz": 0.206}, "H4": {"Vzz_1e21_V_per_m2": 3.95, "asymmetry": 0.09, "isotope": "2H", "quadrupole_coupling_size_MHz": 0.273, "highest_NQR_line_MHz": 0.211}, "H5": {"Vzz_1e21_V_per_m2": 2.11, "asymmetry": 0.14, "isotope": "2H", "quadrupole_coupling_size_MHz": 0.146, "highest_NQR_line_MHz": 0.114}, "H6": {"Vzz_1e21_V_per_m2": 2.93, "asymmetry": 0.12, "isotope": "2H", "quadrupole_coupling_size_MHz": 0.203, "highest_NQR_line_MHz": 0.158}, "H7": {"Vzz_1e21_V_per_m2": 4.04, "asymmetry": 0.1, "isotope": "2H", "quadrupole_coupling_size_MHz": 0.279, "highest_NQR_line_MHz": 0.216}, "H8": {"Vzz_1e21_V_per_m2": 2.05, "asymmetry": 0.15, "isotope": "2H", "quadrupole_coupling_size_MHz": 0.141, "highest_NQR_line_MHz": 0.111}, "H9": {"Vzz_1e21_V_per_m2": 3.32, "asymmetry": 0.13, "isotope": "2H", "quadrupole_coupling_size_MHz": 0.229, "highest_NQR_line_MHz": 0.18}, "H10": {"Vzz_1e21_V_per_m2": 1.55, "asymmetry": 0.17, "isotope": "2H", "quadrupole_coupling_size_MHz": 0.107, "highest_NQR_line_MHz": 0.085}, "H11": {"Vzz_1e21_V_per_m2": 3.76, "asymmetry": 0.09, "isotope": "2H", "quadrupole_coupling_size_MHz": 0.26, "highest_NQR_line_MHz": 0.201}, "Cl1": {"Vzz_1e21_V_per_m2": 17.7, "asymmetry": 0.09, "Vzz_axis": "towards a neighbouring Sn", "isotope": "35Cl", "quadrupole_coupling_size_MHz": 34.9, "highest_NQR_line_MHz": 17.5}, "Cl2": {"Vzz_1e21_V_per_m2": 16.2, "asymmetry": 0.32, "Vzz_axis": "towards a neighbouring Sn", "isotope": "35Cl", "quadrupole_coupling_size_MHz": 31.9, "highest_NQR_line_MHz": 16.2}, "Cl3": {"Vzz_1e21_V_per_m2": 16.0, "asymmetry": 0.17, "Vzz_axis": "towards a neighbouring Sn", "isotope": "35Cl", "quadrupole_coupling_size_MHz": 31.6, "highest_NQR_line_MHz": 15.9}}}, "ground_state": {"method": "r²SCAN+rVV10", "program": "dft", "energy_above_hull_meV_per_atom": 0, "magnetic_order": "none"}, "notes_on_the_results": {"notes": ["By Löwdin's projections, Cl1's p orbital along the axis of Vzz holds 1.62 electrons, and the two across it 1.94 each on average; Cl2's p orbital along the axis of Vzz holds 1.64 electrons, and the two across it 1.92 each on average; Cl3's p orbital along the axis of Vzz holds 1.64 electrons, and the two across it 1.93 each on average. These counts move charge from anions to cations, so they compare only between sites with like neighbours, and to about 0.03 electron. In our tests such counts followed large changes of a gradient, but not always those of about 10%.", "Where the asymmetry is near 1, Vzz's sign and axis say little.", "The remaining notes are on the crystal's structure and ground state.", "Its volume ends 5% smaller than in the measured structure from which it began. The calculation leaves out thermal and zero-point expansion."]}, "run_times": {"this_property": ["r²SCAN+rVV10 single point with electric field gradients (78 atoms, 48 k-points): 43 s on 16 vCPUs (Intel Xeon).", "r²SCAN+rVV10 single point (78 atoms, 48 k-points): 49 s on 16 vCPUs (Intel Xeon).", "Together these used 25 vCPU-minutes."]}}